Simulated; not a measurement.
{"material": "amorphous Ga₀.₇In₀.₃O₁.₀₉N₀.₂₇ on GaN", "family": "amorphous insulators on GaN and silicon carbide", "design": {"channel": "GaN", "host": "Ga", "guest": "In", "share": 0.3, "nitrogen": 0.2}, "what": "one cell of amorphous Ga₀.₇In₀.₃O₁.₀₉N₀.₂₇", "formula": "Ga37In16N15O57", "method": "Quenched from the melt with the learned potential PET-MAD, which also gave the vibrations, and relaxed with its cell in r²SCAN (our DFT code). The gap with vibrations is from one snapshot, so its difference from the gap at rest is noisy. A gap is at Γ. It passes over one filled level for every 20 anions, and up to as many empty ones that are spread over fewer than ten atoms. The optical permittivity is from r²SCAN in VASP.", "check_against_measurements": {"summary": "Barriers for holes were compared with 18 photoemission values from three groups, mostly of simple oxides on GaN. A change of insulator within one group's values was 0.63 eV off, against 1.03 eV for predicting no change, but among the metal oxides alone it was hardly better than predicting no change. Barriers for electrons failed the same check (1.6 eV off, no better than no change), and oxynitrides, the interface's own dipole and the other properties are unchecked.", "properties": {"barrier for holes": {"bar": "missed, with an error in a change of 0.63 eV, where 0.5 was allowed and predicting no change gives 1.03", "least_change_taken_as_resolved": "0.65 eV"}}, "failed": {"barrier for electrons": "an error in a change of 1.63 eV, against a bar of 0.50 and 1.60 for predicting no change"}}, "known_limit": "Against 12 measured cases on GaN and SiC, ten of this method's conduction edges were within about 0.8 eV, as often high as low. MgO's was about 3 eV too low, and that of an oxide of Al and Ti 1.5 eV too high. So a change in the barrier for electrons between insulators was no better than predicting none.", "caveats": ["By our own rule, a cell is partly crystallised if its cations' strongest Bragg peak is over half a perfect crystal's. Glassy ones have 0.15 to 0.4 of it, and some lie between.", "The hybrid's gaps of these glasses can miss those of real films by about 2 eV either way. Silica's is 9.9 eV against a measured 8.9 (Afanas'ev and Stesmans, 2000), and MgO's barriers on GaN are 2.3 eV for holes and 0.1 for electrons, against a measured 1.2 and 2.8 (Supardan and colleagues, 2019)."], "quench_ps": 14.4, "partly_crystallised": false, "density_g_cm3": 5.581, "optical_permittivity_zz": 4.387, "gap_ev": {"r2scan": 1.355, "hse06": 2.232, "dielectric_dependent_pbe0": 2.768, "dielectric_dependent_pbe0_with_vibrations": 2.663}, "cations": {"Ga": {"anions_around": 4.135, "median_bond_angstrom": 1.889}, "In": {"anions_around": 5.125, "median_bond_angstrom": 2.157}}, "largest_force_left_ev_angstrom": 0.04, "structure_from_learned_potential": {"lattice_angstrom": [[11.823, 0.0, 0.0], [0.0, 11.823, 0.0], [0.0, 0.0, 11.823]], "sites_fractional": [["O", 0.1453, 0.214, 0.0783], ["O", 0.1631, 0.415, 0.981], ["O", 0.7176, 0.6719, 0.4847], ["N", 0.7506, 0.2998, 0.9085], ["Ga", 0.9884, 0.4708, 0.2205], ["O", 0.7426, 0.2777, 0.4046], ["Ga", 0.7749, 0.7074, 0.6309], ["O", 0.8944, 0.7034, 0.0182], ["Ga", 0.644, 0.3423, 0.7974], ["O", 0.8752, 0.107, 0.4877], ["O", 0.1761, 0.3529, 0.5142], ["O", 0.4617, 0.8689, 0.5904], ["Ga", 0.2146, 0.4471, 0.3899], ["N", 0.9829, 0.8949, 0.1371], ["Ga", 0.1332, 0.8887, 0.8035], ["O", 0.2367, 0.6006, 0.4051], ["Ga", 0.6222, 0.5542, 0.1366], ["Ga", 0.8792, 0.5521, 0.9998], ["Ga", 0.9668, 0.0825, 0.3632], ["Ga", 0.1128, 0.9261, 0.226], ["In", 0.3359, 0.7426, 0.8426], ["In", 0.6094, 0.6174, 0.872], ["Ga", 0.2795, 0.9735, 0.0109], ["Ga", 0.1575, 0.368, 0.6716], ["O", 0.8386, 0.9949, 0.3133], ["Ga", 0.4763, 0.3735, 0.4527], ["In", 0.7946, 0.1281, 0.8973], ["O", 0.9405, 0.1443, 0.9984], ["Ga", 0.7947, 0.8232, 0.9752], ["O", 0.5101, 0.7811, 0.8621], ["O", 0.3382, 0.1004, 0.6495], ["Ga", 0.6688, 0.0937, 0.6608], ["O", 0.5072, 0.2596, 0.331], ["N", 0.8739, 0.9399, 0.9029], ["In", 0.6427, 0.022, 0.1355], ["O", 0.3702, 0.6469, 0.6872], ["Ga", 0.8996, 0.3247, 0.4001], ["Ga", 0.7542, 0.3699, 0.0441], ["O", 0.395, 0.7708, 0.2265], ["O", 0.636, 0.0936, 0.9779], ["O", 0.3037, 0.578, 0.8982], ["O", 0.3864, 0.0195, 0.4165], ["Ga", 0.6481, 0.2891, 0.2796], ["Ga", 0.5841, 0.5985, 0.549], ["N", 0.5601, 0.0011, 0.7574], ["O", 0.7604, 0.8603, 0.667], ["O", 0.9641, 0.5004, 0.8822], ["N", 0.9879, 0.2277, 0.3084], ["O", 0.3178, 0.5807, 0.1531], ["O", 0.027, 0.9232, 0.6917], ["N", 0.1385, 0.4163, 0.243], ["Ga", 0.3613, 0.7414, 0.5622], ["In", 0.2698, 0.1783, 0.4856], ["O", 0.1125, 0.1199, 0.5543], ["O", 0.0265, 0.3033, 0.7368], ["N", 0.3239, 0.821, 0.0063], ["O", 0.2617, 0.2084, 0.3081], ["In", 0.5014, 0.8031, 0.0633], ["N", 0.3705, 0.4323, 0.3491], ["In", 0.9501, 0.1835, 0.6295], ["N", 0.7106, 0.8616, 0.1072], ["Ga", 0.2369, 0.4569, 0.1173], ["Ga", 0.5122, 0.0958, 0.888], ["In", 0.0697, 0.6825, 0.6267], ["O", 0.5337, 0.6322, 0.0381], ["In", 0.1275, 0.5724, 0.8842], ["In", 0.2795, 0.2632, 0.9558], ["N", 0.2141, 0.7939, 0.529], ["Ga", 0.5203, 0.953, 0.4695], ["O", 0.4025, 0.2798, 0.551], ["O", 0.4987, 0.2374, 0.8211], ["O", 0.882, 0.3452, 0.5574], ["O", 0.1304, 0.6643, 0.042], ["N", 0.8203, 0.0924, 0.7198], ["O", 0.1292, 0.733, 0.7935], ["O", 0.5854, 0.8771, 0.3513], ["In", 0.3789, 0.9421, 0.2633], ["O", 0.6356, 0.0544, 0.5081], ["Ga", 0.1259, 0.2514, 0.2334], ["Ga", 0.9878, 0.993, 0.001], ["Ga", 0.8335, 0.875, 0.2144], ["Ga", 0.6222, 0.8402, 0.7641], ["O", 0.4766, 0.9744, 0.1224], ["N", 0.2846, 0.3308, 0.77], ["O", 0.6512, 0.3947, 0.165], ["Ga", 0.7154, 0.3632, 0.5687], ["Ga", 0.4081, 0.9727, 0.6974], ["O", 0.2868, 0.8978, 0.7614], ["Ga", 0.378, 0.3036, 0.2525], ["O", 0.4688, 0.6727, 0.4691], ["N", 0.5959, 0.4493, 0.5124], ["Ga", 0.0151, 0.7331, 0.1161], ["O", 0.3575, 0.0952, 0.9418], ["O", 0.1655, 0.7787, 0.2456], ["O", 0.8975, 0.4754, 0.3517], ["Ga", 0.902, 0.6413, 0.3684], ["In", 0.404, 0.6083, 0.3117], ["O", 0.5416, 0.4652, 0.8214], ["Ga", 0.742, 0.097, 0.3979], ["O", 0.0855, 0.9818, 0.3673], ["N", 0.0017, 0.7123, 0.4636], ["In", 0.3761, 0.4879, 0.77], ["O", 0.723, 0.7518, 0.8601], ["O", 0.2372, 0.9962, 0.1644], ["In", 0.0123, 0.307, 0.9961], ["O", 0.9839, 0.628, 0.2271], ["Ga", 0.264, 0.7225, 0.1188], ["O", 0.803, 0.7429, 0.2947], ["In", 0.9177, 0.4584, 0.7154], ["O", 0.744, 0.4424, 0.7084], ["Ga", 0.3972, 0.2367, 0.7012], ["O", 0.1083, 0.5171, 0.6982], ["O", 0.132, 0.9729, 0.9354], ["Ga", 0.8747, 0.9423, 0.7426], ["Ga", 0.6565, 0.7393, 0.3519], ["O", 0.5906, 0.6178, 0.2733], ["O", 0.3525, 0.3404, 0.1032], ["O", 0.6245, 0.6756, 0.6842], ["In", 0.1333, 0.9482, 0.5416], ["O", 0.9001, 0.6352, 0.6772], ["N", 0.9061, 0.4175, 0.093], ["O", 0.6859, 0.1402, 0.2506], ["O", 0.6453, 0.2497, 0.658], ["O", 0.7223, 0.5318, 0.0076], ["Ga", 0.1436, 0.7226, 0.3955]]}, "structure_after_r2scan": {"lattice_angstrom": [[11.829, 0.073, 0.044], [0.073, 11.846, -0.015], [0.044, -0.015, 11.761]], "sites_fractional": [["O", 0.1479, 0.2131, 0.0771], ["O", 0.1625, 0.4161, 0.9817], ["O", 0.7178, 0.6713, 0.4834], ["N", 0.7514, 0.2991, 0.909], ["Ga", 0.989, 0.4696, 0.2214], ["O", 0.7438, 0.2778, 0.405], ["Ga", 0.7747, 0.7077, 0.6295], ["O", 0.8934, 0.7028, 0.019], ["Ga", 0.6437, 0.3424, 0.7997], ["O", 0.8767, 0.107, 0.488], ["O", 0.1777, 0.352, 0.5145], ["O", 0.462, 0.8694, 0.59], ["Ga", 0.2156, 0.447, 0.3906], ["N", 0.9817, 0.8937, 0.1365], ["Ga", 0.1327, 0.8886, 0.8018], ["O", 0.2363, 0.6002, 0.4049], ["Ga", 0.622, 0.5544, 0.1348], ["Ga", 0.8796, 0.5518, 0.0011], ["Ga", 0.9662, 0.0818, 0.361], ["Ga", 0.1105, 0.9249, 0.2254], ["In", 0.3349, 0.7424, 0.8422], ["In", 0.6095, 0.6174, 0.8698], ["Ga", 0.2769, 0.9741, 0.0106], ["Ga", 0.1581, 0.367, 0.6725], ["O", 0.8386, 0.994, 0.3138], ["Ga", 0.4775, 0.3741, 0.4528], ["In", 0.7935, 0.1268, 0.8993], ["O", 0.9424, 0.1435, 0.996], ["Ga", 0.7939, 0.8227, 0.9753], ["O", 0.5082, 0.7821, 0.8612], ["O", 0.341, 0.1023, 0.6512], ["Ga", 0.6682, 0.094, 0.6621], ["O", 0.5086, 0.2601, 0.3311], ["N", 0.8718, 0.9397, 0.9028], ["In", 0.6402, 0.021, 0.1381], ["O", 0.3703, 0.6469, 0.6853], ["Ga", 0.9005, 0.3244, 0.4002], ["Ga", 0.7561, 0.3702, 0.0447], ["O", 0.3935, 0.7709, 0.227], ["O", 0.6345, 0.0939, 0.9803], ["O", 0.3027, 0.5784, 0.8971], ["O", 0.3854, 0.0208, 0.4178], ["Ga", 0.6495, 0.2891, 0.2799], ["Ga", 0.5843, 0.5991, 0.548], ["N", 0.5601, 0.0013, 0.7581], ["O", 0.7604, 0.8602, 0.6663], ["O", 0.9634, 0.5015, 0.8813], ["N", 0.9893, 0.2267, 0.3072], ["O", 0.3172, 0.5805, 0.1526], ["O", 0.0266, 0.9244, 0.6902], ["N", 0.1393, 0.4154, 0.2442], ["Ga", 0.3617, 0.7431, 0.5613], ["In", 0.2728, 0.1793, 0.4869], ["O", 0.116, 0.1204, 0.5569], ["O", 0.0276, 0.3019, 0.7379], ["N", 0.3221, 0.8213, 0.0063], ["O", 0.2645, 0.2089, 0.3084], ["In", 0.4994, 0.8039, 0.0628], ["N", 0.3719, 0.433, 0.3491], ["In", 0.9509, 0.182, 0.631], ["N", 0.7092, 0.861, 0.1079], ["Ga", 0.2366, 0.4574, 0.1177], ["Ga", 0.5115, 0.0952, 0.89], ["In", 0.0681, 0.682, 0.6263], ["O", 0.5335, 0.6334, 0.037], ["In", 0.1267, 0.5723, 0.8836], ["In", 0.2823, 0.2644, 0.955], ["N", 0.2144, 0.7947, 0.5269], ["Ga", 0.5207, 0.9547, 0.4698], ["O", 0.405, 0.2811, 0.552], ["O", 0.4975, 0.2379, 0.8259], ["O", 0.8824, 0.3441, 0.5589], ["O", 0.1307, 0.6655, 0.0404], ["N", 0.8194, 0.0926, 0.7201], ["O", 0.1273, 0.7333, 0.7922], ["O", 0.5849, 0.8778, 0.3507], ["In", 0.3757, 0.9422, 0.2641], ["O", 0.6355, 0.0546, 0.5086], ["Ga", 0.1286, 0.2511, 0.2334], ["Ga", 0.9864, 0.9912, 0.0004], ["Ga", 0.8325, 0.8746, 0.2139], ["Ga", 0.6211, 0.841, 0.7638], ["O", 0.4748, 0.9746, 0.1233], ["N", 0.2856, 0.3319, 0.7699], ["O", 0.6526, 0.3958, 0.1663], ["Ga", 0.7151, 0.3631, 0.5703], ["Ga", 0.4085, 0.9731, 0.6987], ["O", 0.2863, 0.898, 0.7598], ["Ga", 0.3792, 0.304, 0.2526], ["O", 0.4694, 0.6731, 0.4675], ["N", 0.5971, 0.4499, 0.511], ["Ga", 0.0142, 0.7324, 0.116], ["O", 0.3565, 0.094, 0.9422], ["O", 0.1633, 0.7776, 0.2444], ["O", 0.8981, 0.4757, 0.3537], ["Ga", 0.9026, 0.6416, 0.3688], ["In", 0.4036, 0.6079, 0.3108], ["O", 0.5407, 0.4656, 0.8212], ["Ga", 0.7431, 0.0975, 0.3991], ["O", 0.0846, 0.9804, 0.3681], ["N", 0.0018, 0.7123, 0.4637], ["In", 0.3756, 0.4879, 0.7682], ["O", 0.7214, 0.7523, 0.8606], ["O", 0.2339, 0.9957, 0.1649], ["In", 0.0142, 0.3049, 0.9961], ["O", 0.984, 0.6265, 0.2264], ["Ga", 0.2634, 0.7222, 0.1182], ["O", 0.8036, 0.7434, 0.2948], ["In", 0.9173, 0.4576, 0.715], ["O", 0.7432, 0.4421, 0.7105], ["Ga", 0.4004, 0.2373, 0.7021], ["O", 0.1077, 0.5166, 0.6973], ["O", 0.1309, 0.9721, 0.9345], ["Ga", 0.8737, 0.9421, 0.7413], ["Ga", 0.6561, 0.7394, 0.3505], ["O", 0.591, 0.619, 0.2716], ["O", 0.3534, 0.3406, 0.1027], ["O", 0.6248, 0.6761, 0.6836], ["In", 0.1368, 0.95, 0.5418], ["O", 0.8988, 0.6332, 0.6755], ["N", 0.9069, 0.4168, 0.0934], ["O", 0.6867, 0.14, 0.2509], ["O", 0.644, 0.2504, 0.6598], ["O", 0.7228, 0.5311, 0.0058], ["Ga", 0.1438, 0.7231, 0.395]]}, "run_times": ["r²SCAN and HSE06 on the channel's crystal in our DFT code (4 atoms): 11 s on 16 vCPUs (Intel Xeon).", "melt, quench and vibrations of the glass with PET-MAD, 6 runs (125 atoms): 2,183 to 3,270 s each on 4 vCPUs (AMD EPYC).", "r²SCAN relaxation of the glass in our DFT code, 5 runs (125 atoms): 107 to 531 s each on 16 vCPUs (AMD EPYC, Intel Xeon).", "levels of the glass in our DFT code, once with HSE06 and twice with dielectric-dependent PBE0, 5 runs (125 atoms): 410 to 652 s each on 16 vCPUs (AMD EPYC).", "r²SCAN relaxation of the glass in our DFT code, with no result: 263 s on 16 vCPUs (AMD EPYC).", "melt and quench of the insulator on the channel with PET-MAD, 10 runs (311 atoms): 1,279 to 1,990 s each on 16 vCPUs (AMD EPYC).", "r²SCAN relaxation of the stack in our DFT code, 10 runs (401 atoms): 484 to 831 s each on 16 vCPUs (AMD EPYC, Intel Xeon)."]}